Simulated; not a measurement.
{"title": "F₂ splitting its F–F bond, from starts over GaF and Sb, on bare GaSb(110) (after 1 F₂)", "sort": "a cation's further halogenation", "process": "chemical etching, by neutral molecules or atoms in a vacuum, with no ions, light or solvent", "equation": "*GaF + F₂(g) → *GaF–F + F (on 1 Sb), where F63 is shared with Ga53", "notation": "A star marks an atom that is bound to the rest of the solid, a dot a dangling bond, and (g) one molecule or atom in the gas. A cation is written with every halogen that touches it, shared ones included, and without its other anions, so that isn't its valence.", "surface": "bare GaSb(110). The surface had already been through *Ga + *Sb + F₂(g) → *Ga–F + *Sb–F. Each earlier step gave the lowest such product that a search found, whatever its barrier.", "molecules": ["F₂, fluorine"], "series": [{"series": "A molecule parts over two of the surface's atoms (the etchant: F₂; the proton's relay: none; the surface: bare GaSb(110); the atoms to which its halves are drawn: Ga and Sb; the earlier steps' gas: F₂)", "what_changes": "the number of earlier steps on that atom", "here": "1"}, {"series": "A molecule parts over two of the surface's atoms (the etchant: X₂; the proton's relay: none; the surface: bare GaSb(110); the earlier steps: 1 × X₂ on one Ga; the atoms to which its halves are drawn: Ga and Sb)", "what_changes": "the halogen X", "here": "F"}], "method": {"slab": "The slab was cut from the bulk crystal, with 5 atomic layers and a bare, relaxed back. The lowest 2 are held. For this record DFT relaxed all but the 24 held atoms of the slab's 62 (Ga₃₀Sb₃₀F₂), in a periodic cell of 12.95 by 12.21 Å at 90° (1.58 nm²) that is 25 Å high. The cell's sides and the held atoms' places were set beforehand, with our DFT code, another plane-wave PAW code.", "dft": "Plane-wave PAW DFT in VASP 6.6.1, with a cutoff of 500 eV, a 2×2 mesh of k-points shifted from Γ by 0.5 and 0.5 of a step, Gaussian smearing of 0.01 eV and a dipole correction. Each gas is one molecule in a box, at the same cutoff. The PAW datasets are VASP's F_GW_new, Ga_d and Sb_GW, whose projectors are applied in real space on slabs. Structures were converged on r²SCAN+rVV10's own forces, to 0.045 eV/Å unless a doubt says otherwise, by our optimiser, in which a learned potential only chooses the next point. Each energy is then a single point from a fresh start, with its total moment held at a whole number. Where a closed shell on a slab had orbitals that polarise easily, or a narrow gap, a start with opposed moments was tried too, and a triplet if that won, if the gap was narrow or, in r²SCAN+rVV10, if one atom had filled and empty levels close together. A molecule with a small gap was tried at other total moments. Other methods began from r²SCAN+rVV10's moments, and on a slab kept an open shell's total. The lowest state is given, and that search can miss a lower one. The values in HSE06-D3(BJ), rev-vdW-DF2 and RPBE are such single points on r²SCAN+rVV10's structures, and not those methods' own minima or saddles. RPBE has no dispersion term, so can put a state that dispersion binds, as it does a large adsorbed molecule, far too high. Short launches in RPBE start each run, seed its spins, and print the charges of r²SCAN+rVV10's orbitals, which they then hold still. Their energies and forces, of which VASP can warn, aren't used. HSE06's exact exchange is on VASP's coarser grid (PRECFOCK = Fast), which by an estimate puts about 1% of such cases off by 0.02 to 0.05 eV, or over 10% of a small value.", "search": "Paths were searched with the potential PET-MAD (PET-MAD-S 1.6, learned from r²SCAN without spin), with D3(BJ) added. From 4 choices of reacting atoms it relaxed 110 poses with the bonds half made, tried to climb from 16 of them to saddles, and drove the bonds from 10 other starts, and found 6 paths, repeats included. The choices were of these sorts: over two bonded atoms; over two atoms that aren't bonded. One of the lowest paths was then tried in DFT. Each saddle has a negative curvature in DFT, and was followed down on both sides. A lower path, or another reaction altogether, may exist. Any barrier between the gas and the path's start wasn't searched for in DFT. Beside those counts, a second search from 33 new starts, with another learned potential, offered DFT no further path.", "zero_point_terms": "They are harmonic, from the vibrations of 11 atoms at and around the reacting bonds, with all the others held. DFT's are from central differences of 0.03 Å, which soften the turning of an X–H, so that a free H₂'s or HF's reads up to about 200i cm⁻¹. "}, "known_errors": ["This sort of step hasn't been checked against measurements. Where 17 saddles from the same search were set against experiments, mostly for small molecules on silicon and metals, r²SCAN+rVV10's energy from the gas was off by 0.38 eV on average (70% of their mean size), and too low in 16. These checks, and any counts of repeated searches, are from calculations in our DFT code, another code. The quickest 26 of 28 steps that were searched afresh in both codes had the same sort of outcome, though in one a search found only a part of the path. Their r²SCAN+rVV10 barriers and other energies differed by a mean 0.018 eV (under 2%), and by at most 0.05 eV but for two reaction energies (0.13 and 0.28 eV), whose searches probably found different products. The other 2 weren't compared.", "In a random 44 steps with a whole barrier, a harder search from another seed moved that by a mean 0.04 eV (3%), and lowered no highest saddle by over 0.05 eV, but in two it found only a barrier 0.3 or 0.5 eV (5 or 48%) higher. Of eight with a partial or stray path, it lowered one by 1.05 eV (75% of those barriers' mean). Of 11 with no barrier, it gave a saddle in one. ", "Energies are electronic ones, extrapolated to no smearing, with no zero-point, thermal or entropy terms and no spin–orbit coupling. They hold for this slab and coverage, and the slab's size wasn't varied for this case.", "A surface that earlier steps prepared may not be in its lowest form. "], "doubts": ["In this step both of the molecule's halves form new bonds. A step in which one atom is taken and the rest escapes as a radical wasn't searched, and may be easier.", "Some of these results are doubtful; see the notes after them."], "reacting_bonds": {"mechanism_searched": "The molecule's F goes to Ga. Its other F is drawn towards Sb, but may end elsewhere.", "site_and_mechanism": "over two atoms that aren't bonded", "bonds_to_form": ["Ga49–F63"], "bonds_to_break": ["F63–F64"], "pairs_that_the_search_drew_together": ["Sb60–F64"]}, "outcome": "One saddle was found on the path. On its path the gas has already split at other atoms by the path's start, at -6.08 eV in r²SCAN+rVV10, and the way on to the named cation is uphill.", "values": [{"quantity": "barrier, for a later part of the step", "definition": "The energy of the saddle less that of the path's start.", "eV": {"r²SCAN+rVV10": 0.35, "HSE06-D3(BJ)": 0.42, "rev-vdW-DF2": 0.32, "RPBE": 0.38}, "agreement": "The slab's 3 methods with dispersion span 0.10 eV, or 29% of r²SCAN+rVV10's value.", "zero_point_term_to_add_eV": {"r²SCAN+rVV10": 0.0}}, {"quantity": "saddle's energy from the gas, for a later part of the step", "definition": "The energy of the saddle less that of the reactants apart. It's negative where the saddle lies below the gas's level.", "eV": {"r²SCAN+rVV10": -5.73, "HSE06-D3(BJ)": -5.49, "rev-vdW-DF2": -5.55, "RPBE": -5.11}, "agreement": "The slab's 3 methods with dispersion agree on the sign, and span 0.24 eV, or 4% of r²SCAN+rVV10's value. RPBE, without dispersion, has the same sign as r²SCAN+rVV10.", "zero_point_term_to_add_eV": {"r²SCAN+rVV10": 0.02}}, {"quantity": "reverse barrier, for a part of the step", "definition": "The energy of the saddle less that of the path's end.", "eV": {"r²SCAN+rVV10": 0.12, "HSE06-D3(BJ)": 0.07, "rev-vdW-DF2": 0.09, "RPBE": 0.02}, "agreement": "The slab's 3 methods with dispersion span 0.05 eV, or 42% of r²SCAN+rVV10's value.", "zero_point_term_to_add_eV": {"r²SCAN+rVV10": -0.01}}, {"quantity": "reaction energy", "definition": "The energy of the path's end less that of the reactants apart. It's negative where the step releases energy. The product is the minimum in which this path ends, and may not be the lowest.", "eV": {"r²SCAN+rVV10": -5.85, "HSE06-D3(BJ)": -5.55, "rev-vdW-DF2": -5.64, "RPBE": -5.13}, "agreement": "The slab's 3 methods with dispersion agree on the sign, and span 0.30 eV, or 5% of r²SCAN+rVV10's value. RPBE, without dispersion, has the same sign as r²SCAN+rVV10.", "zero_point_term_to_add_eV": {"r²SCAN+rVV10": 0.03}}, {"quantity": "reaction energy to the lowest product found", "definition": "The energy of the same bond's splitting, to the lowest product of a separate search over sites and conformers, which a learned potential proposed and DFT relaxed. No path to that product was calculated. This case's series take this value. Its route or site: over two bonded atoms. In it Sb43 is bonded to F64, Ga28, Ga37 and Ga39; Ga49 is bonded to F61, F63, F64 and Sb59; F63 is bonded to Ga49 and Ga53; F64 is bonded to Ga49 and Sb43. The lowest product also has Sb43–Ga49 and Ga49–Sb55 parted, which its energy includes. In the lowest product F64 lies 1.6 Å under Ga49, where it may not get directly from the gas.", "eV": {"r²SCAN+rVV10": -5.95, "HSE06-D3(BJ)": -5.58, "rev-vdW-DF2": -5.73, "RPBE": -5.22}, "agreement": "The slab's 3 methods with dispersion agree on the sign, and span 0.37 eV, or 6% of r²SCAN+rVV10's value. RPBE, without dispersion, has the same sign as r²SCAN+rVV10."}], "rate_constants": {"about": "log₁₀ of rates in s⁻¹ over one saddle at one site, by harmonic transition-state theory. Each takes its method's energies, and r²SCAN+rVV10's quantum vibrations of the atoms that the zero-point terms cover, with those under 50 cm⁻¹ raised to that. The spread is that of the methods with dispersion. It isn't the whole error, since tunnelling, other paths, anharmonic motion and the other atoms' entropy are left out. None is given where a barrier is too low for the theory, or from a molecule that the method binds by under 3kT. They haven't been checked against measurements, and aren't rates of growth or etching.", "tables": [{"of": "From the path's start over the saddle. The molecule can desorb instead, so this doesn't rank gases by how readily they react. That saddle is only a later part's, and an earlier one may lie higher.", "rates": [{"celsius": 25, "log10_per_second": {"r²SCAN+rVV10": 6.2, "HSE06-D3(BJ)": 5.0, "rev-vdW-DF2": 6.8, "RPBE": 5.7}, "spread_in_decades": 1.8}, {"celsius": 250, "log10_per_second": {"r²SCAN+rVV10": 8.7, "HSE06-D3(BJ)": 8.1, "rev-vdW-DF2": 9.1, "RPBE": 8.4}, "spread_in_decades": 1.0}, {"celsius": 600, "log10_per_second": {"r²SCAN+rVV10": 10.1, "HSE06-D3(BJ)": 9.7, "rev-vdW-DF2": 10.3, "RPBE": 9.9}, "spread_in_decades": 0.6}]}, {"of": "Backwards from the path's end over the saddle. That saddle is only a later part's, and an earlier one may lie higher.", "rates": [{"celsius": 25, "log10_per_second": {"r²SCAN+rVV10": 10.6, "HSE06-D3(BJ)": 11.5, "rev-vdW-DF2": 11.2, "RPBE": null}, "spread_in_decades": 0.9}, {"celsius": 250, "log10_per_second": {"r²SCAN+rVV10": 11.5, "HSE06-D3(BJ)": 12.0, "rev-vdW-DF2": 11.8, "RPBE": null}, "spread_in_decades": 0.5}, {"celsius": 600, "log10_per_second": {"r²SCAN+rVV10": 11.9, "HSE06-D3(BJ)": 12.3, "rev-vdW-DF2": 12.1, "RPBE": null}, "spread_in_decades": 0.4}]}]}, "notes": ["In the potential, 2 of the 6 paths that were found reached the product with no saddle."], "states": {"about": "All of these are r²SCAN+rVV10's, unless a key names another method. An atom's number is its place in the cell, and a bonded neighbour is any atom within about 1.3 times the sum of the covalent radii, which at a saddle can be a mere contact. Energies count from the surface before the step, with any arriving gas far away. An imaginary wavenumber is from DFT's curvature along a direction that the optimiser's model gave, so its size is roughly a lower limit. A slab's gap and edges are those of the whole thin slab at its k-points, surface states and underside included, so they aren't the material's own. Those points omit Γ, so they can overstate even the slab's gap, and serve only to compare states. Where a molecule has no bound empty level, its LUMO is a state of its box. The dipole is the whole cell's, and is positive where its positive end is on top. Bader's charges are from VASP's smooth valence density, in basins that critic2 found, and in tests lay up to 0.23 e from those of our DFT code (about 6% of Si's, and 10% of H's). ", "in_order": [{"state": "the surface before the step", "is": "a minimum", "bonded_neighbours_Å": {"Ga49": "F61 1.79, Sb59 2.62, Sb43 2.66, Sb55 2.76", "Sb60": "Ga54 2.63, Ga50 2.63, Ga37 2.67"}, "bader_charges_e": {"Ga49": 0.81, "Sb60": -0.21}, "gap_eV": {"r²SCAN+rVV10": 1.31, "HSE06-D3(BJ)": 1.65}, "band_edges_from_the_vacuum_eV": {"r²SCAN+rVV10": {"highest_filled": -5.51, "lowest_empty": -4.2}, "HSE06-D3(BJ)": {"highest_filled": -5.64, "lowest_empty": -3.99}}, "dipole_e_Å": -0.34}, {"state": "the arriving gas", "is": "a molecule of F₂", "lengths_Å": {"F63–F64": 1.4}, "bonded_neighbours_Å": {"F63": "F64 1.40", "F64": "F63 1.40"}, "bader_charges_e": {"F63": 0.0, "F64": 0.0}, "homo_lumo_gap_eV": {"r²SCAN+rVV10": 4.66, "HSE06-D3(BJ)": 7.13}}, {"state": "the path's start", "is": "a minimum", "energy_eV": -6.08, "lengths_Å": {"Ga49–F63": 4.51, "F63–F64": 3.44, "Sb60–F64": 1.92}, "bonded_neighbours_Å": {"Ga49": "F61 1.78, Sb59 2.61, Sb43 2.68, Sb55 2.77", "Sb60": "F64 1.92, Ga54 2.68, Ga50 2.68, Ga37 2.68", "F63": "Ga53 1.80", "F64": "Sb60 1.92"}, "bader_charges_e": {"Ga49": 0.83, "Sb60": 0.4, "F63": -0.74, "F64": -0.66, "sum over the atoms from the gas": -1.4}, "gap_eV": {"r²SCAN+rVV10": 1.25, "HSE06-D3(BJ)": 1.59}, "dipole_e_Å": -0.68, "other_bonds_since_the_reactants": "Ga53–F63 formed"}, {"state": "the saddle", "is": "a saddle", "energy_eV": -5.73, "lengths_Å": {"Ga49–F63": 2.58, "F63–F64": 3.01, "Sb60–F64": 1.92}, "angles_deg": {"F64–F63–Ga49": 91}, "bonded_neighbours_Å": {"Ga49": "F61 1.77, Sb59 2.59, Sb43 2.73, Sb55 3.19", "Sb60": "F64 1.92, Ga54 2.67, Ga50 2.67, Ga37 2.69", "F63": "Ga53 1.86", "F64": "Sb60 1.92"}, "bader_charges_e": {"Ga49": 0.95, "Sb60": 0.4, "F63": -0.76, "F64": -0.66, "sum over the atoms from the gas": -1.41}, "gap_eV": {"r²SCAN+rVV10": 1.21, "HSE06-D3(BJ)": 1.56}, "dipole_e_Å": -0.58, "other_bonds_since_the_reactants": "Ga53–F63 formed"}, {"state": "the path's end", "is": "a minimum", "energy_eV": -5.85, "lengths_Å": {"Ga49–F63": 1.99, "F63–F64": 2.9, "Sb60–F64": 1.93}, "bonded_neighbours_Å": {"Ga49": "F61 1.77, F63 1.99, Sb59 2.60, Sb43 2.75", "Sb60": "F64 1.93, Ga54 2.67, Ga50 2.68, Ga37 2.69", "F63": "Ga49 1.99, Ga53 2.04", "F64": "Sb60 1.93"}, "bader_charges_e": {"Ga49": 1.12, "Sb60": 0.39, "F63": -0.77, "F64": -0.66, "sum over the atoms from the gas": -1.43}, "gap_eV": {"r²SCAN+rVV10": 1.2, "HSE06-D3(BJ)": 1.55}, "dipole_e_Å": -0.49, "other_bonds_since_the_reactants": "Ga53–F63 formed, and Ga49–Sb55 parted"}]}, "structures": {"about": "Positions in Å of the reacting groups and the atoms that hold them, with the vacuum along +z. The minima and saddles are r²SCAN+rVV10's. The slab is periodic in its plane, so two bonded atoms may be printed a cell apart.", "the path's start": "Ga37 2.14 0.07 12.65; Sb43 4.32 1.56 12.78; Ga49 4.02 3.06 14.98; Ga50 4.61 -2.78 14.44; Ga53 -0.01 3.21 14.95; Ga54 -0.27 -2.77 14.44; Sb55 6.42 4.42 14.73; Sb59 2.10 4.80 15.34; Sb60 2.17 -1.70 14.67; F61 4.43 1.88 16.25; F63 -0.17 1.93 16.20; F64 2.18 -0.57 16.22", "the saddle": "Ga37 2.13 0.06 12.65; Sb43 4.27 1.59 12.88; Ga49 3.49 2.94 15.12; Ga50 4.61 -2.80 14.42; Ga53 0.18 3.32 14.79; Ga54 -0.26 -2.80 14.42; Sb55 6.30 4.40 14.86; Sb59 2.08 5.11 15.24; Sb60 2.17 -1.73 14.65; F61 4.16 1.94 16.42; F63 1.15 2.08 15.79; F64 2.22 -0.69 16.27", "the path's end": "Ga37 2.14 0.06 12.63; Sb43 4.26 1.61 12.90; Ga49 3.22 2.76 15.18; Ga50 4.62 -2.81 14.41; Ga53 0.20 3.37 14.66; Ga54 -0.26 -2.79 14.42; Sb55 6.41 4.60 15.02; Sb59 2.12 5.12 15.23; Sb60 2.18 -1.74 14.63; F61 4.20 1.96 16.42; F63 1.43 2.02 15.58; F64 2.23 -0.68 16.25"}, "notes_on_the_results": {"doubts": ["At the path's start F63–F64 parted already. No saddle was located for that, and one may lie higher.", "One of the potential's lowest adsorbed complexes reacted as DFT relaxed it, by this step or another, so there may be a way with no barrier."]}, "run_times": ["search for the lowest product with the learned potential PET-MAD and D3(BJ), 2 runs (62 to 64 atoms): 99 to 154 s each on 16 vCPUs (AMD EPYC).", "r²SCAN+rVV10 relaxation in VASP, with the learned potential PET-MAD choosing the steps, 9 runs (60 to 64 atoms): 714 to 14,871 s each on 32 vCPUs (AMD EPYC, Intel Xeon).", "r²SCAN+rVV10 single point in VASP, after a rough start in RPBE, 11 runs (60 to 64 atoms): 1,232 to 3,670 s each on 32 vCPUs (AMD EPYC, Intel Xeon).", "r²SCAN+rVV10 relaxation of a molecule in VASP, with the learned potential PET-MAD choosing the steps (2 atoms): 123 s on 8 vCPUs (AMD EPYC).", "r²SCAN+rVV10 single point of a molecule in VASP, after a rough start in RPBE (2 atoms): 95 s on 8 vCPUs (AMD EPYC).", "relaxations with the learned potential PET-MAD and D3(BJ) (62 atoms): 86 s on 8 vCPUs (AMD EPYC).", "search for the step's paths with the learned potential PET-MAD and D3(BJ) (64 atoms): 1,460 s on 16 vCPUs (AMD EPYC).", "starts for a second search with the learned potential PET-MAD and D3(BJ) (64 atoms): 100 s on 8 vCPUs (Intel Xeon).", "searches for saddles and their ends with a learned potential, and not DFT (64 atoms): 260 s on one shared H100.", "r²SCAN+rVV10 search for saddles and their ends in VASP, with the learned potential PET-MAD choosing the steps, 3 runs (64 atoms): 13,855 to 38,465 s each on 32 vCPUs (AMD EPYC, Intel Xeon).", "rev-vdW-DF2 single point in VASP, after a rough start in RPBE, 5 runs (62 to 64 atoms): 666 to 958 s each on 32 vCPUs (AMD EPYC, Intel Xeon).", "RPBE single point in VASP, after a rough start in RPBE, 5 runs (62 to 64 atoms): 514 to 906 s each on 32 vCPUs (AMD EPYC, Intel Xeon).", "HSE06-D3(BJ) single point in VASP, after a rough start in RPBE, 5 runs (62 to 64 atoms): 7,936 to 13,523 s each on 32 vCPUs (AMD EPYC).", "rev-vdW-DF2 single point of a molecule in VASP, after a rough start in RPBE (2 atoms): 82 s on 8 vCPUs (AMD EPYC).", "RPBE single point of a molecule in VASP, after a rough start in RPBE (2 atoms): 48 s on 8 vCPUs (AMD EPYC).", "HSE06-D3(BJ) single point of a molecule in VASP, after a rough start in RPBE (2 atoms): 30 s on 8 vCPUs (AMD EPYC).", "r²SCAN+rVV10 force constants by finite differences in VASP, 4 runs (62 to 64 atoms): 7,367 to 20,654 s each on 32 vCPUs (AMD EPYC, Intel Xeon).", "r²SCAN+rVV10 force constants by finite differences in VASP (2 atoms): 323 s on 8 vCPUs (AMD EPYC)."]}